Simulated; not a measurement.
{"what": "the C 1s XPS line, atom by atom", "series": ["the C 1s line in this stack, by the atom's bonds and depth, with typical atoms of the commonest and the most unlike bondings", "the C 1s line of C in each bonding at an interface, from that of the 4H-SiC there, by the stack"], "stack": "nitrided SiO₂ on 4H-SiC(11-20)", "model": "The clean cell has 251 atoms and is 10.7 × 10.1 Å in the plane. It repeats 15 Å of 4H-SiC and 12 Å of amorphous SiO₂, with no vacuum. In the plane the 4H-SiC has r²SCAN's lattice constant (a = 3.078 Å). The film is one small, fully bonded network of about 2.3 g/cm³, which stands in for the glass. Each face has seven Si–O and one C–Si bonds to the film, with six threefold N atoms in place of C. The cell is one of 48 networks that were annealed by switching bonds under a model of springs, with four H atoms on chosen sorts of site. The learned potential PET-MAD relaxed the lowest, and r²SCAN chose among eight for a low energy, a clean gap, a small field in the channel and a usual density. The cell was aged until 47 anneals and pushes with PET-MAD proposed nothing that r²SCAN put 0.01 eV lower. r²SCAN then relaxed its atoms and its period. A real interface has many local structures, and this is only one.", "method": "XPS binding energies by ΔSCF in VASP 6.6.1, with plane waves to 420 eV and PAW potentials, in the screened hybrid HSE06, the meta-GGA r²SCAN and the GGA PBEsol, each self-consistent. A binding energy is the total energy with one core electron taken from one atom, less the ground state's, with the atoms held. The valence electrons relax about the hole. The hole is spherical and has no spin, and the other core electrons are frozen, so there are no multiplets, spin–orbit splittings, satellites or widths. The structures were relaxed beforehand in our DFT code's HSE06. The runs have the one k-point (¼, ¼, ¼). The electron leaves the cell, and the hole's periodic images are removed by this study's own solution of Komsa and Pasquarello's model, with the layers' calculated optical permittivities. That leaves a lone hole at its nearest interface, with the thick layer on each side going on for ever, and with any layer of under 8.5 Å between them as it is. No layer has free carriers. The PAW files are C, H, N, O and Si_GW. VASP's warning from BRMIX comes once, as a charged cell's run starts from neutral atoms' densities, and is harmless there. Where mixing didn't settle, a run went on by direct minimisation, and any error from FEXCP is that first try's.", "known_errors": "Against measurements, this study's HSE06 values (r²SCAN's at metals) were off on average by 0.32 eV (28.4%) in 55 shifts of atoms at interfaces or defects (with the right sign in 50 of the 51 of 0.3 eV or more), 0.33 eV (12.1%) in 16 shifts between layers (with the right sign in 16 of the 16 of 0.3 eV or more) and 0.42 eV (42% of a typical shift of 1 eV) in 38 lines counted from another element's or from a metal's Fermi level. Our marks are 25% with nine right signs in ten for each of the first two groups, and 0.5 eV for the third. By those, the first misses. Without GeO₂'s values, whose miss led us to change Ge's PAW file, the first group was 0.29 eV (26.6%) off, and the first misses. 49 more measured values have no calculated one. A measured peak's assignment to a bonding is itself often inferred, and some were measured on another shell, as Ga's and Ge's 3d. As a test of the frozen core, HSE06's shifts between gas molecules were set against all-electron ΔSCF in PySCF: C 1s was, on average over 6 shifts, 0.09 eV (2%) off, mostly too large. In r²SCAN, a cell of twice the area moved six shifts in three clean stacks by up to 0.04 eV (4% of a shift of 1 eV), and a 4 × 4 mesh of k-points by up to 0.01. A shift between two layers includes this model's interface dipole. Its error can only be judged from the band offsets, which have the functional's own error too.", "conventions": "A shift is positive where the binding energy is higher, and counts from a layer's mean line in the clean stack: C 1s from that of the 4H-SiC. A mean line is that of the layer's regular inner atoms, with their mean initial state and the mean screening of up to three of them. A shift's initial-state part is that of the core's Kohn–Sham level in the ground state, and its final-state part is the rest, which comes from how the hole is screened. Each binding energy is calculated as a difference from the same line in a gas, and put on an absolute scale by the measured C 1s at 290.91 eV in CH₄ (as given in Huang, J. Chem. Theory Comput., 20, 7990, 2024). A shift uses no measured value. The valence edge of 4H-SiC is its bulk's, at the layer's middle in the clean stack, in each functional's own bands, and a crystal's includes spin–orbit coupling. Its distance from this cell's last filled level is our DFT code's, with r²SCAN's for PBEsol. A measurement from the Fermi level is higher by that level's height over the edge. An IAO charge is an atom's charge in our DFT code's intrinsic atomic orbitals, in HSE06, without the hole. Atoms keep their numbers in the clean stack. A depth counts from the plane that divides two layers, which an interface's own atoms can lie on either side of. Both interfaces are 4H-SiC(11-20) under nitrided SiO₂.", "mean_lines": [{"line": "C 1s", "layer": "4H-SiC", "inner_atoms": 48, "of_which_a_hole_counts_in_the_mean": 1, "shift_eV": "the zero", "C 1s binding energy from the valence edge of 4H-SiC, eV": {"HSE06": 281.51, "r²SCAN": 281.8, "PBEsol": 282.26}, "standard_deviation_of_their_initial_state_shifts_in_PBEsol_eV": 0.06, "slope_of_the_layer's_initial_state_shifts_along_z_in_PBEsol_eV_per_nm": 0.0, "part of the line that is screening by the other layers, in the continuum model, eV": 0.04}], "atoms_with_a_hole": [{"atom": "C142", "place": "2.2 Å into the 4H-SiC from interface 1", "bonds_angstrom": {"Si155": 1.868, "Si143": 1.878, "Si123": 1.888, "Si141": 1.896}, "iao_charge": -1.09, "C 1s shift, eV": {"HSE06": 0.16, "r²SCAN": 0.15, "PBEsol": 0.15}, "parts_of_PBEsol's_shift_eV": {"initial_state": 0.02, "final_state": 0.13}}, {"atom": "C154", "place": "0.7 Å into the 4H-SiC from interface 1", "bonds_angstrom": {"H161": 1.097, "Si155": 1.866, "Si153": 1.866, "Si135": 1.867}, "iao_charge": -1.05, "C 1s shift, eV": {"HSE06": 0.44, "r²SCAN": 0.48, "PBEsol": 0.39}, "parts_of_PBEsol's_shift_eV": {"initial_state": -0.1, "final_state": 0.49}}, {"atom": "C8", "place": "0.6 Å into the 4H-SiC from interface 2", "bonds_angstrom": {"Si176": 1.91, "Si1": 1.927, "Si21": 1.945, "Si7": 1.964}, "iao_charge": -1.08, "C 1s shift, eV": {"HSE06": 0.79, "r²SCAN": 0.77, "PBEsol": 0.73}, "parts_of_PBEsol's_shift_eV": {"initial_state": 0.62, "final_state": 0.11}}, {"atom": "C72", "place": "6.8 Å into the 4H-SiC from interface 2", "bonds_angstrom": {"Si53": 1.882, "Si65": 1.882, "Si85": 1.886, "Si71": 1.893}, "iao_charge": -1.06, "C 1s shift, eV": {"HSE06": -0.01, "r²SCAN": -0.01, "PBEsol": -0.01}, "parts_of_PBEsol's_shift_eV": {"initial_state": -0.01, "final_state": 0.0}}], "agreement_of_the_functionals_on_those_shifts": {"margin": 0.1, "all methods": {"on_each_atom's_sign": {"agree": 3, "disagree": 0, "too_close_to_tell": 1}, "on_each_pair's_order": {"agree": 6, "disagree": 0}}, "r²SCAN against HSE06": {"on_each_atom's_sign": {"agree": 3, "disagree": 0, "too_close_to_tell": 1}, "on_each_pair's_order": {"agree": 6, "disagree": 0}, "mean_difference": 0.0025, "mean_absolute_difference_as_percent_of_the_mean_size": 5.0, "mean_absolute_difference_in_changes_between_atoms_as_percent_of_their_mean_size": 7.1}, "PBEsol against HSE06": {"on_each_atom's_sign": {"agree": 3, "disagree": 0, "too_close_to_tell": 1}, "on_each_pair's_order": {"agree": 6, "disagree": 0}, "mean_difference": -0.03, "mean_absolute_difference_as_percent_of_the_mean_size": 8.6, "mean_absolute_difference_in_changes_between_atoms_as_percent_of_their_mean_size": 8.2}}, "PBEsol's initial-state shifts of all the C atoms, with no hole": [{"layer": "4H-SiC", "bonded_to": "three Si and one H", "atoms": 2, "mean_eV": -0.07, "range_eV": [-0.1, -0.05]}, {"layer": "4H-SiC", "bonded_to": "four Si", "atoms": 66, "mean_eV": 0.03, "range_eV": [-0.27, 0.62]}], "median minutes for one hole on 32 CPUs, with each functional starting from the last one's orbitals": {"PBEsol": 2.4, "r²SCAN": 2.9, "HSE06": 14.8}, "run_times": ["single points of the ground state in VASP, in PBEsol, then r²SCAN, then HSE06 (251 atoms): 1,236 s on 32 vCPUs (AMD EPYC).", "single points with a core hole in VASP, in PBEsol, then r²SCAN, then HSE06, 4 runs (251 atoms): 909 to 1,382 s each on 32 vCPUs (AMD EPYC)."]}